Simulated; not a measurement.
{"formula": "Tl3Bi2CrS6", "space_group": "C2/m", "property": "altermagnetism and spin splitting", "method": {"name": "r²SCAN+rVV10", "program": "dft", "known_error": "Its classing of a given order agreed with a second analysis for all 137 antiferromagnets in our tests, so it is as sure as the calculated order and structure."}, "notes": ["In the calculated order, spins are opposed in all of the Cr–Cr pairs at 6.79 Å and in none at 6.85 Å. The real crystal's pattern can be another.", "The values leave out spin–orbit coupling.", "The remaining notes are on the crystal's structure and ground state.", "The ground state's two gaps alone don't show whether spin–orbit coupling has inverted the bands.", "Without spin–orbit coupling, the gap in r²SCAN+rVV10 of a compound of Pb, Bi or Po can be far wider than the real one, as it is in PbTe and Bi₂Te₃.", "With spin–orbit coupling a gap in r²SCAN+rVV10 is usually too narrow, unless the bands are inverted, so it needn't be nearer the real one than the gap without.", "r²SCAN+rVV10 can choose the wrong magnetic order, or give one to a crystal that really has none."], "values": {"is_altermagnet": false, "largest_spin_moment_within_a_sphere_μB": 2.77}, "structure": {"cell": {"a": 6.847, "b": 11.73, "c": 7.658, "beta": 106.78}, "sites": [["Tl", "2a", 0, 0, 0], ["Tl", "4g", 0, 0.3245, 0], ["Bi", "4h", 0, 0.1667, 0.5], ["Cr", "2d", 0, 0.5, 0.5], ["S", "4i", 0.2738, 0, 0.7068], ["S", "8j", 0.2105, 0.3522, 0.6934]], "relaxed_in": "r²SCAN+rVV10", "starting_structure": "a calculated one from the Alexandria database"}, "ground_state": {"method": "r²SCAN+rVV10", "program": "dft", "energy_above_hull_meV_per_atom": 35, "magnetic_order": "antiferromagnetic"}, "notes_on_the_results": {"notes": ["It isn't an altermagnet, since a translation takes one spin's atoms to the other's, which makes the two spins' bands the same at every k-point. None of the orders that were searched is one."]}}